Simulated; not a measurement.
{"formula": "Cu2MnAlTe4", "space_group": "I-42m", "property": "band gap", "method": {"name": "HSE06, without phonons or spin–orbit coupling", "program": "dft", "known_error": "In our tests HSE06 and r²SCAN disagreed on which magnets are half-metals, as on Co₂MnSi and Co₂FeSi, and we have no test of one spin's gap against measurement."}, "notes": ["HSE06 exaggerates a metal's splitting of the spins, and can make a half-metal of one that really has no such gap, or no moments.", "The calculation keeps the crystal's symmetry, so it could miss a gap that needs orbitals or charges to order, or atoms to pair.", "The remaining notes are on the crystal's structure and ground state.", "r²SCAN+rVV10 can give a metal moments that are too large, or that the real one lacks, and can choose the wrong order."], "structure": {"cell": {"a": 6.026, "c": 11.99}, "sites": [["Cu", "4d", 0, 0.5, 0.25], ["Mn", "2a", 0, 0, 0], ["Al", "2b", 0, 0, 0.5], ["Te", "8i", 0.2464, 0.2464, 0.3682]], "relaxed_in": "r²SCAN+rVV10", "starting_structure": "a calculated one from the Alexandria database"}, "values": {"band_gap_eV": 0.0, "gap_of_one_spin_eV": 2.19}, "ground_state": {"method": "r²SCAN+rVV10", "program": "dft", "energy_above_hull_meV_per_atom": 30, "band_gap_eV": 0.0, "band_gap_with_spin_orbit_eV": 0.0, "magnetic_order": "ferromagnetic"}, "notes_on_the_results": {"notes": ["It is a half-metal in HSE06: the minority spin has a gap of 2.19 eV, with the Fermi level about 0.2 eV above the gap's lower edge.", "In r²SCAN+rVV10 it is a half-metal too."]}, "run_times": {"this_property": ["HSE06 single point with band energies, 2 runs (8 atoms, 75 k-points, bands at 7 k-points, spin-polarised): 3.7 to 4.0 min each on 16 vCPUs (AMD EPYC).", "PBEsol+U single point, 2 runs (8 atoms, 16 k-points, spin-polarised): 8 to 9 s each on 4 vCPUs (AMD EPYC).", "PBEsol+U search for the lowest filling of the orbitals (8 atoms, 16 k-points, spin-polarised, light settings): 5 s on 4 vCPUs (AMD EPYC).", "Together these used 2.1 vCPU-hours."]}}